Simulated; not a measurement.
{"formula": "AgAlGe2O6", "space_group": "C2/c", "property": "orbital make-up of the electronic states", "method": {"name": "r²SCAN, with Löwdin's projections of the states", "program": "our DFT code", "known_error": "In our tests on 61 crystals, our DFT code and VASP agreed within 0.05 eV on a centre and 1 point on a share nine times in ten, but another choice of orbitals often changes a share by 10 to 60% of itself, and typically moves a centre by 0.1 eV, or by 0.3 for an early metal's d and 0.7 for a metal's p."}, "notes": ["Our DFT code projects the states on free atoms' orbitals, made orthogonal by Löwdin's method, and our own script averages over energy, so counts and shares are approximate.", "A shell's centre is the mean energy of the middle 80% of its filled states, over all its element's atoms, and its marks are the means around their 10% and 90% points. Its count includes its share of the bonds, so a formally empty shell has one too.", "What a shell has below the lowest energy that is counted, as in the 2s bands of N, O and F, is left out, so its count can be short.", "Energies are from the valence-band top, and states are counted down to −12 eV, or −17 for Ge 4s. A shell may have gaps between its marks, so its centre is a mean and needn't be a level. Weight in a distant band can pull a mark far out, and the centre too.", "The shares of the highest filled and the lowest empty state are means over any states that are degenerate with them. Those within 0.3 eV can differ, since a flatter band nearby can outweigh that state.", "The remaining notes are on the crystal's structure and ground state.", "r²SCAN puts Cu's and Ag's filled d levels too high, so such a compound's gap is typically 0.8 to 1.5 eV too narrow, and can close."], "caution": "Some of these results are doubtful; see the notes after them.", "structure": {"cell": {"a": 9.997, "b": 10.932, "c": 5.432, "beta": 112.04}, "sites": [["Ag", "4e", 0, 0.0978, 0.25], ["Al", "4e", 0, 0.7855, 0.25], ["Ge", "8f", 0.1907, 0.417, 0.1875], ["O", "8f", 0.0928, 0.2894, 0.045], ["O", "8f", 0.1233, 0.1125, 0.6932], ["O", "8f", 0.1537, 0.4577, 0.4688]], "relaxed_in": "r²SCAN", "starting_structure": "a calculated one from the Alexandria database"}, "values": {"filled_shells": {"Ag 4d": {"electrons_per_atom": 9.9, "centre_eV": -1.65, "lower_mark_eV": -3.5, "upper_mark_eV": -0.5}, "Al 3p": {"electrons_per_atom": 0.7, "centre_eV": -4.72, "lower_mark_eV": -7.0, "upper_mark_eV": -2.4}, "Ge 4s": {"electrons_per_atom": 0.5, "centre_eV": -8.97, "lower_mark_eV": -10.0, "upper_mark_eV": -6.7}, "Ge 4p": {"electrons_per_atom": 1.0, "centre_eV": -5.57, "lower_mark_eV": -7.2, "upper_mark_eV": -3.3}, "O 2p": {"electrons_per_atom": 5.1, "centre_eV": -3.8, "lower_mark_eV": -7.2, "upper_mark_eV": -1.8}}, "shares_within_0.3_eV_of_the_valence_band_top_percent": {"Ag 4d": 62, "O 2p": 32, "Ge 4p": 1, "Al 3p": 1, "the rest": 5}, "shares_within_0.3_eV_of_the_conduction_band_bottom_percent": {"Ge 4s": 22, "O 2p": 9, "Ag 4d": 3, "Ge 4p": 1, "Al 3p": 1, "the rest": 64}, "shares_of_the_highest_filled_state_percent": {"Ag 4d": 59, "O 2p": 36, "the rest": 4}, "shares_of_the_lowest_empty_state_percent": {"Ge 4s": 23, "O 2p": 7, "Ag 4d": 3, "the rest": 67}}, "ground_state": {"method": "r²SCAN", "program": "our DFT code", "energy_above_hull_meV_per_atom": 75, "magnetic_order": "none"}, "notes_on_the_results": {"notes": ["The rest of the states lies in shells that aren't named, such as most elements' outer s, or in no orbital, as between the atoms. At the conduction-band bottom it is so large that the named shells are a poor description. Most metals' empty p shells aren't projected on, so their neighbours' counts and shares take in part of that weight."]}, "run_times": {"this_property": ["Our DFT code, r²SCAN single point with density of states (20 atoms, 80 k-points, 704-point k-mesh for the density of states): 37 s on 16 vCPUs (AMD EPYC)."]}}